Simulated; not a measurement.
{"formula": "LaCuAu2", "space_group": "C2/c", "property": "plasma frequency and Fermi velocity", "method": {"name": "r²SCAN", "program": "The DFT code and BoltzTraP2 26.3.1", "known_error": "In our tests on 28 metals, its plasma frequencies missed the measured ones by 13% in the median and were mostly too high, most of all in the magnets Fe and FeSn, at 1.7 and 2.6 times the measured."}, "notes": ["BoltzTraP2 interpolated the bands from 2866 irreducible k-points. The sums over the Fermi surface are at 300 K, without spin–orbit coupling. The plasma frequency is Drude's, unscreened. All electrons are taken to have one mean free path λ, which isn't calculated. Correlations that make electrons heavier are left out."], "values": {"plasma_frequency_eV": 3.53, "rms_fermi_velocity_1e5_m_per_s": 4.13, "resistivity_times_mean_free_path_1e-16_ohm_m2": 17.9, "lowest_plasma_frequency_eV": 3.04, "highest_plasma_frequency_eV": 4.12, "resistivity_times_mean_free_path_along_best_axis_1e-16_ohm_m2": 13.7, "resistivity_times_mean_free_path_along_worst_axis_1e-16_ohm_m2": 22.4}, "structure": {"cell": {"a": 5.443, "b": 13.052, "c": 5.412, "beta": 120.01}, "sites": [["La", "4e", 0, 0.1231, 0.25], ["Cu", "4e", 0, 0.4978, 0.25], ["Au", "8f", 0.1777, 0.3403, 0.0913]], "relaxed_in": "r²SCAN", "starting_structure": "a calculated one from the Alexandria database"}, "ground_state": {"method": "r²SCAN", "program": "dft", "energy_above_hull_meV_per_atom": 65, "magnetic_order": "none"}, "notes_on_the_results": {"notes": ["The plasma frequency is 4.12 eV at 6° from c, 3.34 along b and 3.04 at 6° from the normal to the bc plane, with a root mean square of 3.53. On their own k-mesh, these sums have 0.58 states per eV and atom at the Fermi level.", "The resistivity times λ is 13.7 × 10⁻¹⁶ Ω m² at 3° from c, 19.9 along b and 22.4 at 3° from the normal to the bc plane, with a harmonic mean of 17.9."]}, "run_times": {"this_property": ["r²SCAN single point with band energies, 9 runs (8 atoms, 252 k-points): from 12 s (bands at 144 k-points) to 46 s (bands at 956 k-points) on 16 vCPUs (AMD EPYC), summing to 4.1 min.", "BoltzTraP2, band interpolation and Boltzmann transport, 4 runs (8 atoms, 4 bands): from 5 s (144 irreducible k-points) to 49 s (2,866 irreducible k-points) on 4 vCPUs (AMD EPYC), summing to 69 s.", "Together these used 70 vCPU-minutes."]}}